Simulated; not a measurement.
{"formula": "Rb3La2SmTe6", "space_group": "C2/m", "property": "band gap", "method": {"name": "HSE06, without phonons or spin–orbit coupling", "program": "our DFT code", "known_error": "In our tests on six semiconductors with 4f electrons in the core, HSE06's gap was narrower than the measured one, mostly an edge of absorption, by 0.35 eV on average and by up to 0.6."}, "notes": ["Spin–orbit coupling, which is left out, may narrow this gap.", "In our tests on 257 tellurides, it took 0.2 eV off the gap in the median, and up to 0.6.", "HSE06's band edges were sought on its k-mesh, at points where the ground state's bands lie at or near their edges, and where its own levels pointed to a narrower gap. So a place that symmetry doesn't fix is usually taken from those bands, and is only rough.", "Real 4f levels can lie within the gap, and absorb light below it.", "The gap with spin–orbit coupling isn't calculated, since our PAW files with 4f electrons in the core are only scalar-relativistic.", "Coordinates of k are in the reciprocal axes of the conventional cell.", "The remaining notes are on the crystal's structure and ground state.", "Sm is calculated as trivalent, with its 4f electrons held in the core, so their moment and levels are left out. Its PAW file is pslibrary's, regenerated with an added f projector that was set by agreement with VASP.", "Sm's empty 4f level may really lie below the conduction band, and narrow the gap."], "structure": {"cell": {"a": 8.07, "b": 13.978, "c": 8.846, "beta": 107.71}, "sites": [["Rb", "2a", 0, 0, 0], ["Rb", "4g", 0, 0.3314, 0], ["La", "4h", 0, 0.1664, 0.5], ["Sm", "2d", 0, 0.5, 0.5], ["Te", "4i", 0.2435, 0, 0.7091], ["Te", "8j", 0.2326, 0.3368, 0.7083]], "relaxed_in": "r²SCAN+rVV10", "starting_structure": "a calculated one from the Alexandria database"}, "values": {"band_gap_eV": 2.13, "gap_type": "indirect", "valence_top_at": "Γ", "conduction_bottom_at": "zone-boundary point k = (0, 1, 0)", "least_direct_gap_eV": 2.56, "least_direct_gap_at": "near k = (0, 0.85, 0)", "band_gap_with_spin_orbit_eV": null}, "ground_state": {"method": "r²SCAN+rVV10", "program": "our DFT code", "energy_above_hull_meV_per_atom": 2, "band_gap_eV": 1.82, "magnetic_order_without_4f_moments": "none"}, "run_times": {"this_property": ["Our DFT code, HSE06 single point with band energies (12 atoms, 3×3×3 k-mesh, bands at 8 k-points): 6.7 min on 16 vCPUs (Intel Xeon)."]}}